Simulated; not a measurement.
{"formula": "InSbS4", "space_group": "P2/m", "property": "spin–orbit splittings at the band edges", "method": {"name": "r²SCAN with spin–orbit coupling", "program": "dft", "known_error": "In our tests on 11 semiconductors with no atom heavier than tellurium, r²SCAN's split-off energies were typically 5% under the measured ones (in Carrier and Wei, arXiv:cond-mat/0403409), while its gaps are usually too narrow, and its spin splittings have had only one test against measurement (Sakano et al., arXiv:1205.3005)."}, "notes": ["The bands, and so the gap, were made self-consistent with spin–orbit coupling, with no atom moved.", "The crystal has an inversion, which with time reversal keeps every level twofold, so no band's spins are split.", "Coordinates of k are in the reciprocal axes of the conventional cell.", "The remaining notes are on the crystal's structure and ground state.", "Without spin–orbit coupling, a narrow gap in r²SCAN+rVV10 of a compound of Sb, Te, Hg or Tl can be too wide as well as too narrow."], "structure": {"cell": {"a": 6.381, "b": 3.666, "c": 5.909, "beta": 89.8}, "sites": [["In", "1a", 0, 0, 0], ["Sb", "1e", 0.5, 0.5, 0], ["S", "2m", 0.3423, 0, 0.251], ["S", "2n", 0.1817, 0.5, 0.7544]], "relaxed_in": "r²SCAN+rVV10", "starting_structure": "a calculated one from the Alexandria database"}, "values": {"r²SCAN_gap_without_the_coupling_eV": 0.58, "r²SCAN_gap_with_the_coupling_eV": 0.59, "valence_top_at": "zone-boundary point k = (0.5, 0, 0)", "conduction_bottom_at": "near k = (0.48, 0.5, −0.38)", "valence_spin_splitting_meV": 0, "valence_spin_splitting_coefficient_α_eV_Å": 0, "conduction_spin_splitting_meV": 0, "conduction_spin_splitting_coefficient_α_eV_Å": 0}, "ground_state": {"method": "r²SCAN+rVV10", "program": "dft", "energy_above_hull_meV_per_atom": 66, "magnetic_order": "none"}, "notes_on_the_results": {"notes": ["Without the coupling, neither edge is a threefold level that lies clear of the other bands, so no split-off energy is given."]}, "run_times": {"this_property": ["r²SCAN single point, 2 runs (6 atoms): 7 s (72 k-points) and 11 s (280 k-points) on 4 vCPUs (AMD EPYC).", "r²SCAN single point with band energies (6 atoms, 168 k-points, bands at 253 k-points): 6 s on 16 vCPUs (AMD EPYC).", "r²SCAN single point with band energies, 2 runs (6 atoms, 168 k-points): 6 s (bands at 39 k-points) and 7 s (bands at 10 k-points) on 4 vCPUs (AMD EPYC).", "r²SCAN+SOC single point with band energies (6 atoms, 108 k-points, with a search for the band edges over many further k-points): 10 s on 16 vCPUs (AMD EPYC).", "Together these used 6.3 vCPU-minutes."]}}